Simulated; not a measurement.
{"series": "TaF4* → TaF3* + F*, on the clean faces of conductors", "what_changes": "the face", "about": "These values are gathered from the members' own records, and the series may have further members that aren't given here. A pair of members is compared in the methods that have both. The methods disagree on it if two put it in opposite orders, each by more than any stated margin, and it's otherwise too close to tell if one is within that margin. Signs are counted likewise. A percentage is null where the mean size is within the margin. Agreement between methods doesn't show that they're right.", "quantities": [{"quantity": "the reaction's energy, in eV", "methods_and_checks": ["Plane-wave PAW DFT. rev-vdW-DF2 made the structures and vibrations, from starts that learned potentials proposed, and r²SCAN+rVV10, optB88-vdW and RPBE are single points on those structures. optB88-vdW is close kin to rev-vdW-DF2, so their agreement shows little, and RPBE has no dispersion, so it binds large fragments too weakly. A star marks what is adsorbed. Each fragment is alone in its cell on a clean face, where a film that grows is crowded and rough. Energies are electronic, with no zero-point energy unless they say so. Against 9 binding energies of H, O and small molecules on Ru, Rh and Ir, derived from measurements, the mean absolute error was 0.33 eV (29% of the mean size) in rev-vdW-DF2, 0.49 (43%) in r²SCAN+rVV10, 0.33 (29%) in optB88-vdW and 0.29 (25%) in RPBE. In rev-vdW-DF2, all of them were too strong. RPBE's error is mostly that of NH₃ and two alkanes, which it binds too weakly or not at all. In rev-vdW-DF2, 7 differences between them of over 0.2 eV (0.61 on average) were 25% off, and 100% had the right sign. So rev-vdW-DF2 missed our pass mark (0.2 eV and 25%, with differences under 50% off and 85% right in sign). Trends between faces are barely tested. No measured case had a halogen, a precursor or a large ligand, or was on Mo or a compound. In all 26 whole reactions that were checked against tabulated enthalpies (of metal halides, carbonyls and RuO₄), all four methods put the way from the gaseous precursor to the film too far uphill, by a mean 1.6 to 1.9 eV a molecule (47% to 57% of the mean size). Their spread doesn't show this error, and how it's shared among the steps is unknown."], "members": [{"member": "Al₃Ta(110)", "rev-vdW-DF2": 0.27, "r²SCAN+rVV10": 0.38, "optB88-vdW": 0.24, "RPBE": 0.22}, {"member": "TaSi₂(10-12)", "rev-vdW-DF2": 0.28, "r²SCAN+rVV10": 0.28, "optB88-vdW": 0.33, "RPBE": 0.38}, {"member": "ε-TaN(10-11)", "rev-vdW-DF2": -0.59, "r²SCAN+rVV10": -0.58, "optB88-vdW": -0.56, "RPBE": -0.64}], "agreement": {"margin": 0.05, "all methods but RPBE": {"on_each_member's_sign": {"agree": 3, "disagree": 0}, "on_each_pair's_order": {"agree": 2, "disagree": 1}}, "all methods": {"on_each_member's_sign": {"agree": 3, "disagree": 0}, "on_each_pair's_order": {"agree": 2, "disagree": 1}}, "r²SCAN+rVV10 against rev-vdW-DF2": {"on_each_member's_sign": {"agree": 3, "disagree": 0}, "on_each_pair's_order": {"agree": 2, "disagree": 0, "too_close_to_tell": 1}, "mean_difference": 0.04, "mean_absolute_difference_as_percent_of_the_mean_size": 10.5, "mean_absolute_difference_in_changes_between_members_as_percent_of_their_mean_size": 12.6}, "optB88-vdW against rev-vdW-DF2": {"on_each_member's_sign": {"agree": 3, "disagree": 0}, "on_each_pair's_order": {"agree": 2, "disagree": 0, "too_close_to_tell": 1}, "mean_difference": 0.0167, "mean_absolute_difference_as_percent_of_the_mean_size": 9.6, "mean_absolute_difference_in_changes_between_members_as_percent_of_their_mean_size": 9.2}, "RPBE against rev-vdW-DF2": {"on_each_member's_sign": {"agree": 3, "disagree": 0}, "on_each_pair's_order": {"agree": 2, "disagree": 0, "too_close_to_tell": 1}, "mean_difference": 0.0, "mean_absolute_difference_as_percent_of_the_mean_size": 17.5, "mean_absolute_difference_in_changes_between_members_as_percent_of_their_mean_size": 17.2}}}, {"quantity": "the barrier, as the rise from the reactants to the highest of them, the top and the products, in eV", "methods_and_checks": ["Plane-wave PAW DFT. rev-vdW-DF2 made the structures and vibrations, from starts that learned potentials proposed, and r²SCAN+rVV10, optB88-vdW and RPBE are single points on those structures. optB88-vdW is close kin to rev-vdW-DF2, so their agreement shows little, and RPBE has no dispersion, so it binds large fragments too weakly. A star marks what is adsorbed. Each fragment is alone in its cell on a clean face, where a film that grows is crowded and rough. Energies are electronic, with no zero-point energy unless they say so. Against 15 barriers of small molecules on Ru, Rh, Ir and NiAl, derived from measurements (three are those of functionals that match molecular beams, one of them RPBE), the mean absolute error was 0.41 eV (46% of the mean size) in rev-vdW-DF2, 0.50 (55%) in r²SCAN+rVV10, 0.35 (39%) in optB88-vdW and 0.16 (18%) in RPBE. On average rev-vdW-DF2 put the 7 from the gas 0.56 eV (77%) too low, the 5 splittings on the surface 0.29 eV (31%) too low and the 3 recombinations 0.28 eV (22%) too high. In rev-vdW-DF2, 29 differences between them of over 0.2 eV (0.87 on average) were 58% off, and 86% had the right sign. So rev-vdW-DF2 missed our pass mark (0.2 eV and 25%, with differences under 50% off and 85% right in sign). RPBE met it. Trends between faces are barely tested. No measured case had a halogen, a precursor or a large ligand, or was on Mo or a silicide. In all 26 whole reactions that were checked against tabulated enthalpies (of metal halides, carbonyls and RuO₄), all four methods put the way from the gaseous precursor to the film too far uphill, by a mean 1.6 to 1.9 eV a molecule (47% to 57% of the mean size). Their spread doesn't show this error, and how it's shared among the steps is unknown."], "members": [{"member": "Al₃Ta(110)", "rev-vdW-DF2": 0.52, "r²SCAN+rVV10": 0.6, "optB88-vdW": 0.49, "RPBE": 0.47}, {"member": "TaSi₂(10-12)", "rev-vdW-DF2": 0.71, "r²SCAN+rVV10": 0.76, "optB88-vdW": 0.73, "RPBE": 0.94}, {"member": "ε-TaN(10-11)", "rev-vdW-DF2": 0.46, "r²SCAN+rVV10": 0.51, "optB88-vdW": 0.46, "RPBE": 0.44}], "agreement": {"margin": 0.05, "all methods but RPBE": {"on_each_member's_sign": {"agree": 3, "disagree": 0}, "on_each_pair's_order": {"agree": 2, "disagree": 0, "too_close_to_tell": 1}}, "all methods": {"on_each_member's_sign": {"agree": 3, "disagree": 0}, "on_each_pair's_order": {"agree": 2, "disagree": 0, "too_close_to_tell": 1}}, "r²SCAN+rVV10 against rev-vdW-DF2": {"on_each_member's_sign": {"agree": 3, "disagree": 0}, "on_each_pair's_order": {"agree": 3, "disagree": 0}, "mean_difference": 0.06, "mean_absolute_difference_as_percent_of_the_mean_size": 10.7, "mean_absolute_difference_in_changes_between_members_as_percent_of_their_mean_size": 12.0}, "optB88-vdW against rev-vdW-DF2": {"on_each_member's_sign": {"agree": 3, "disagree": 0}, "on_each_pair's_order": {"agree": 2, "disagree": 0, "too_close_to_tell": 1}, "mean_difference": -0.00333, "mean_absolute_difference_as_percent_of_the_mean_size": 3.0, "mean_absolute_difference_in_changes_between_members_as_percent_of_their_mean_size": 20.0}, "RPBE against rev-vdW-DF2": {"on_each_member's_sign": {"agree": 3, "disagree": 0}, "on_each_pair's_order": {"agree": 2, "disagree": 0, "too_close_to_tell": 1}, "mean_difference": 0.0533, "mean_absolute_difference_as_percent_of_the_mean_size": 17.8, "mean_absolute_difference_in_changes_between_members_as_percent_of_their_mean_size": 112.0}}}]}